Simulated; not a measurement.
{"formula": "KW3Cl9", "space_group": "P-31m", "property": "orbital make-up of the electronic states", "method": {"name": "r²SCAN+U (U = 3 eV on W), with Löwdin's projections of the states", "program": "our DFT code", "known_error": "In our tests on eleven compounds of Cr to Ni, VASP's U, which acts on other orbitals than our DFT code's, gave the d states 1 to 9 points more of the valence edge, in one made the lowest empty state another band's, and moved the d states' centre up by up to 0.4 eV and the anion's p down by up to 0.6 in the five where those were compared, while another choice of orbitals often changes a share by 10 to 60% of itself."}, "notes": ["Our DFT code projects the states on free atoms' orbitals, made orthogonal by Löwdin's method, and our own script averages over energy, so counts and shares are approximate.", "A shell's centre is the mean energy of the middle 80% of its filled states, over all its element's atoms, and its marks are the means around their 10% and 90% points. Its count includes its share of the bonds, so a formally empty shell has one too.", "Energies are from the valence-band top, and states are counted down to −17 eV. A shell may have gaps between its marks, so its centre is a mean and needn't be a level. Weight in a distant band can pull a mark far out, and the centre too.", "The U lowers the filled states of the shell that it acts on and raises the empty ones, so these figures depend on its size.", "The shares of the highest filled and the lowest empty state are means over any states that are degenerate with them. Those within 0.3 eV can differ, since a flatter band nearby can outweigh that state.", "The rest of the states lies in shells that aren't named, such as most elements' outer s, or in no orbital, as between the atoms. Most metals' empty p shells aren't projected on, so their neighbours' counts and shares take in part of that weight.", "These states are calculated without spin–orbit coupling, which would split W 5d.", "The remaining notes are on the crystal's structure and ground state.", "The gap in r²SCAN+U may be too narrow, but a U on Mo or W can also open a gap in a crystal that is really a metal.", "The magnetic orders were compared without spin–orbit coupling, which is strong on W, and can change which is lowest.", "r²SCAN+U can choose the wrong magnetic order, or give one to a crystal that really has none."], "caution": "The crystal's structure or ground state is in some doubt; see the notes after the results.", "values": {"filled_shells": {"K 3p": {"electrons_per_atom": 6.0, "centre_eV": -12.65, "lower_mark_eV": -12.8, "upper_mark_eV": -12.5}, "W 5d": {"electrons_per_atom": 4.5, "centre_eV": -2.89, "lower_mark_eV": null, "upper_mark_eV": -0.3}, "Cl 3p": {"electrons_per_atom": 5.4, "centre_eV": -2.97, "lower_mark_eV": -5.0, "upper_mark_eV": -1.1}}, "shares_within_0.3_eV_of_the_valence_band_top_percent": {"W 5d": 55, "Cl 3p": 43, "the rest": 2}, "shares_within_0.3_eV_of_the_conduction_band_bottom_percent": {"W 5d": 73, "Cl 3p": 17, "the rest": 9}, "shares_of_the_highest_filled_state_percent": {"W 5d": 56, "Cl 3p": 42, "the rest": 1}, "shares_of_the_lowest_empty_state_percent": {"W 5d": 73, "Cl 3p": 17, "the rest": 10}}, "structure": {"cell": {"a": 9.466, "c": 8.687}, "sites": [["K", "2c", "1/3", "2/3", 0], ["W", "6k", 0.1908, 0, 0.3531], ["Cl", "6j", 0.2091, 0.7909, 0.5], ["Cl", "6k", 0.2091, 0, 0.8229], ["Cl", "6k", 0.4004, 0, 0.191]], "relaxed_in": "r²SCAN+U (U = 3 eV on W)", "starting_structure": "a measured one from the Crystallography Open Database"}, "ground_state": {"method": "r²SCAN+U", "program": "our DFT code", "energy_above_hull_meV_per_atom": 140, "magnetic_order": "antiferromagnetic"}, "notes_on_the_results": {"notes": ["Part of W 5d lies far down, among the s bands, which pull its lower mark down to −7.1 eV, so that isn't given as a value.", "The highest energy at which K 3p holds most of the states is −12.53 eV, and the next band begins 6.45 eV above that.", "The remaining notes are on the crystal's structure and ground state.", "Its volume ends 6% larger than in the measured structure from which it began, which is beyond the usual error.", "An estimate puts this formula's other structure higher. It rests on a stored DFT result in our DFT code's r²SCAN+U.", "The lowest calculated mixture of competing phases rests on the fitted energy of W, with which that metal's compounds are usually off by 0.1 eV for each of its atoms, and seldom by over 0.3. Alloys and other metal-rich compounds of W are left out in r²SCAN+U, and one of them might lower the mixture.", "In its magnetic order, a distortion shifts atoms by up to 0.09 Å, which is averaged out in the structure that is given.", "The electrons with a U may settle in several states, and this is the lowest that a search found in this cell.", "A U works against bonds between atoms of Mo or W, and favours moments in their place: in our tests with r²SCAN, it removed the pairs of MoO₂'s measured structure, and took the real La₂Mo₂O₇ from 9 to 67 meV per atom above the hull. Here such atoms have moments and lie near enough to bond, so those moments, the structure and any gap may be false, and the crystal may seem more stable than it is."]}, "run_times": {"this_property": ["Our DFT code, r²SCAN+U single point with density of states (26 atoms, 3×3×3 k-mesh, 7×7×7 k-mesh for the density of states, spin-polarised): 9.4 min on 16 vCPUs (AMD EPYC)."]}}